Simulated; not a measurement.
{"formula": "Th2Mn12P7", "space_group": "P-6", "property": "magnetic moments under pressure", "method": {"name": "r²SCAN, from cells of slightly less and more volume with the shape and atoms relaxed, at 0 K", "program": "dft", "known_error": "In our tests of r²SCAN on three strongly magnetic metals, the net moment's fall with pressure was within 12% of the measured one in two of them, but three times too small in YFe₂, and in 29 crystals whose d ln m/d ln V was 1 or more, another meta-GGA found no magnetic order in half, and typically differed by a factor of two in the rest."}, "notes": ["r²SCAN can give V, Cr or Mn moments that are too large, or that the real metal lacks, and may then make it far too soft. In one test, on ten metals in which a third or more of the atoms were of those elements and had at least 1 μB, three bulk moduli were 24 to 43% below the measured ones, and the rest within 18%.", "The values leave out spin–orbit coupling.", "The remaining notes are on the crystal's structure and ground state.", "r²SCAN can give a metal moments that are too large, or that the real one lacks, and can choose the wrong order.", "r²SCAN's large moments on Mn made several metals' volumes over 5% too large in our tests."], "caution": "The crystal's structure or ground state is in some doubt; see the notes after the results.", "structure": {"cell": {"a": 9.726, "c": 3.732}, "sites": [["Th", "1a", 0, 0, 0], ["Th", "1d", "1/3", "2/3", 0.5], ["Mn", "3j", 0.0978, 0.3822, 0], ["Mn", "3j", 0.3926, 0.216, 0], ["Mn", "3k", 0.0486, 0.7623, 0.5], ["Mn", "3k", 0.5393, 0.1077, 0.5], ["P", "1e", "2/3", "1/3", 0], ["P", "3j", 0.0768, 0.6206, 0], ["P", "3k", 0.2548, 0.0442, 0.5]], "relaxed_in": "r²SCAN", "starting_structure": "a calculated one from the Materials Project"}, "values": {"log_moment_slope_with_log_volume": 1.28, "hydrostatic_bulk_modulus_GPa": 95.1}, "ground_state": {"method": "r²SCAN", "program": "dft", "energy_above_hull_meV_per_atom": 7, "magnetic_order": "antiferromagnetic"}, "notes_on_the_results": {"notes": ["With 2% less and more volume (steps of 0.02 in ln V), and the shape and atoms relaxed, in the same magnetic order, the pressure changes by +1.98 and −1.83 GPa, which is a bulk modulus of 95.1 GPa. Each 1% of volume changes a by 0.33% and c by 0.34%.", "The integral of the spin density's size, which is 1.99 μB per atom, changes by −2.64% when squeezed and by +2.49% when stretched, so d ln m/d ln V is 1.28.", "The remaining notes are on the crystal's structure and ground state.", "A non-collinear magnetic order, of which none was calculated, is likely to be lower.", "In its magnetic order, a distortion strains the crystal by up to 0.3% and shifts atoms by up to 0.05 Å, which is averaged out in the structure that is given."]}, "run_times": {"this_property": ["r²SCAN relaxation in a fixed cell, 7 runs (42 atoms, 160 k-points, spin-polarised): from 5.5 min (3 steps) to 11 min (5 steps) on 16 vCPUs (AMD EPYC), summing to 55 min."]}}